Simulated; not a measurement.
{"material": "amorphous La₀.₆Al₀.₄O₁.₅ on 4H-SiC", "family": "amorphous insulators on GaN and silicon carbide", "design": {"channel": "4H-SiC", "host": "La", "guest": "Al", "share": 0.4, "nitrogen": 0}, "what": "one cell of amorphous La₀.₆Al₀.₄O₁.₅", "formula": "Al16La24O60", "method": "Quenched from the melt with the learned potential PET-MAD, which also gave the vibrations, and relaxed with its cell in r²SCAN (our DFT code). The gap with vibrations is from one snapshot, so its difference from the gap at rest is noisy. A gap is at Γ. It passes over one filled level for every 20 anions, and up to as many empty ones that are spread over fewer than ten atoms. The optical permittivity is from r²SCAN in VASP.", "check_against_measurements": {"summary": "Barriers for holes were compared with 18 photoemission values from three groups, mostly of simple oxides on GaN. A change of insulator within one group's values was 0.63 eV off, against 1.03 eV for predicting no change, but among the metal oxides alone it was hardly better than predicting no change. Barriers for electrons failed the same check (1.6 eV off, no better than no change), and oxynitrides, the interface's own dipole and the other properties are unchecked.", "properties": {"barrier for holes": {"bar": "missed, with an error in a change of 0.63 eV, where 0.5 was allowed and predicting no change gives 1.03", "least_change_taken_as_resolved": "0.65 eV"}}, "failed": {"barrier for electrons": "an error in a change of 1.63 eV, against a bar of 0.50 and 1.60 for predicting no change"}}, "known_limit": "Against 12 measured cases on GaN and SiC, ten of this method's conduction edges were within about 0.8 eV, as often high as low. MgO's was about 3 eV too low, and that of an oxide of Al and Ti 1.5 eV too high. So a change in the barrier for electrons between insulators was no better than predicting none.", "caveats": ["By our own rule, a cell is partly crystallised if its cations' strongest Bragg peak is over half a perfect crystal's. Glassy ones have 0.15 to 0.4 of it, and some lie between.", "The hybrid's gaps of these glasses can miss those of real films by about 2 eV either way. Silica's is 9.9 eV against a measured 8.9 (Afanas'ev and Stesmans, 2000), and MgO's barriers on GaN are 2.3 eV for holes and 0.1 for electrons, against a measured 1.2 and 2.8 (Supardan and colleagues, 2019)."], "quench_ps": 14.4, "partly_crystallised": false, "density_g_cm3": 5.1, "optical_permittivity_zz": 3.566, "gap_ev": {"r2scan": 4.304, "hse06": 5.32, "dielectric_dependent_pbe0": 6.327, "dielectric_dependent_pbe0_with_vibrations": 6.048}, "cations": {"Al": {"anions_around": 4.062, "median_bond_angstrom": 1.763}, "La": {"anions_around": 6.833, "median_bond_angstrom": 2.481}}, "largest_force_left_ev_angstrom": 0.035, "structure_from_learned_potential": {"lattice_angstrom": [[11.5, 0.0, 0.0], [0.0, 11.5, 0.0], [0.0, 0.0, 11.5]], "sites_fractional": [["O", 0.4873, 0.3236, 0.5875], ["La", 0.4812, 0.202, 0.4149], ["O", 0.4614, 0.7438, 0.8501], ["O", 0.829, 0.3296, 0.7414], ["La", 0.587, 0.5559, 0.8303], ["La", 0.1558, 0.7368, 0.1239], ["O", 0.8929, 0.57, 0.7032], ["La", 0.2678, 0.9718, 0.4949], ["O", 0.7718, 0.1537, 0.1791], ["O", 0.9889, 0.4031, 0.9163], ["Al", 0.8154, 0.4508, 0.6475], ["O", 0.415, 0.9461, 0.0027], ["La", 0.9225, 0.1199, 0.5887], ["O", 0.1986, 0.0614, 0.92], ["O", 0.5071, 0.494, 0.0653], ["Al", 0.8433, 0.379, 0.8878], ["Al", 0.8468, 0.1633, 0.0443], ["La", 0.5269, 0.0317, 0.1581], ["O", 0.7728, 0.2749, 0.9742], ["Al", 0.6462, 0.0015, 0.6651], ["O", 0.414, 0.8347, 0.5099], ["O", 0.4146, 0.0187, 0.3305], ["La", 0.1413, 0.0719, 0.12], ["Al", 0.0183, 0.9177, 0.3763], ["O", 0.7602, 0.0801, 0.7322], ["O", 0.6452, 0.8727, 0.2098], ["O", 0.0473, 0.887, 0.0448], ["O", 0.2159, 0.3457, 0.9413], ["O", 0.0791, 0.3664, 0.3894], ["La", 0.6774, 0.3689, 0.1487], ["La", 0.8576, 0.914, 0.1594], ["O", 0.6438, 0.0719, 0.3668], ["Al", 0.1154, 0.6868, 0.3926], ["O", 0.2422, 0.1891, 0.4496], ["O", 0.4008, 0.5063, 0.7658], ["O", 0.5436, 0.1008, 0.6143], ["O", 0.8636, 0.4362, 0.4989], ["O", 0.872, 0.207, 0.407], ["O", 0.2044, 0.2611, 0.1951], ["La", 0.8679, 0.6235, 0.3103], ["La", 0.0929, 0.2248, 0.8403], ["Al", 0.6031, 0.8038, 0.8238], ["Al", 0.9263, 0.3489, 0.382], ["O", 0.893, 0.4048, 0.2415], ["O", 0.894, 0.8345, 0.3467], ["O", 0.9962, 0.6653, 0.4859], ["La", 0.8816, 0.6656, 0.9218], ["O", 0.2545, 0.1471, 0.6889], ["La", 0.1109, 0.8933, 0.8322], ["La", 0.3517, 0.7162, 0.6566], ["O", 0.6588, 0.3088, 0.3516], ["O", 0.8382, 0.7136, 0.1232], ["O", 0.7091, 0.6809, 0.45], ["O", 0.0429, 0.9788, 0.5136], ["O", 0.7178, 0.9174, 0.5639], ["O", 0.1501, 0.8323, 0.3594], ["O", 0.2481, 0.3896, 0.6162], ["La", 0.2123, 0.5444, 0.8842], ["Al", 0.8501, 0.9978, 0.832], ["O", 0.0548, 0.2641, 0.6266], ["O", 0.3343, 0.3873, 0.3638], ["O", 0.2255, 0.6083, 0.4573], ["Al", 0.3992, 0.5739, 0.1467], ["O", 0.649, 0.7111, 0.7119], ["O", 0.5074, 0.2296, 0.1746], ["La", 0.5884, 0.8728, 0.4152], ["O", 0.2661, 0.5181, 0.1027], ["Al", 0.3459, 0.5339, 0.402], ["La", 0.0636, 0.4126, 0.1156], ["O", 0.0157, 0.0142, 0.2585], ["La", 0.3794, 0.3194, 0.0459], ["O", 0.4787, 0.2283, 0.8806], ["O", 0.0714, 0.6192, 0.2621], ["O", 0.7578, 0.5001, 0.9307], ["La", 0.0743, 0.5055, 0.5876], ["O", 0.984, 0.0579, 0.7841], ["O", 0.2675, 0.8986, 0.6985], ["Al", 0.3846, 0.8002, 0.9714], ["O", 0.41, 0.7199, 0.0989], ["La", 0.3834, 0.054, 0.8117], ["O", 0.6638, 0.4632, 0.6548], ["O", 0.4372, 0.5899, 0.2938], ["O", 0.6765, 0.74, 0.9412], ["O", 0.9977, 0.1916, 0.0479], ["O", 0.8817, 0.8476, 0.8025], ["La", 0.6282, 0.6921, 0.1299], ["Al", 0.7439, 0.1778, 0.3292], ["La", 0.6181, 0.5017, 0.4467], ["Al", 0.2104, 0.3007, 0.3441], ["O", 0.0575, 0.6094, 0.007], ["Al", 0.2032, 0.2457, 0.5887], ["O", 0.2419, 0.7606, 0.9345], ["O", 0.1661, 0.6368, 0.7153], ["O", 0.8189, 0.0278, 0.978], ["O", 0.6863, 0.5406, 0.2493], ["La", 0.8296, 0.7505, 0.6014], ["Al", 0.3924, 0.4321, 0.6315], ["O", 0.5782, 0.9456, 0.7884], ["La", 0.6139, 0.2564, 0.7332], ["O", 0.4307, 0.5458, 0.5318]]}, "structure_after_r2scan": {"lattice_angstrom": [[11.705, -0.045, 0.486], [-0.045, 11.884, -0.359], [0.486, -0.359, 11.092]], "sites_fractional": [["O", 0.4786, 0.3267, 0.5763], ["La", 0.462, 0.2322, 0.3775], ["O", 0.4816, 0.774, 0.8178], ["O", 0.8278, 0.3195, 0.736], ["La", 0.5792, 0.5459, 0.8461], ["La", 0.1551, 0.7349, 0.104], ["O", 0.9062, 0.5514, 0.7175], ["La", 0.2579, 0.9747, 0.5035], ["O", 0.7549, 0.1458, 0.2051], ["O", 0.9833, 0.3875, 0.9223], ["Al", 0.8168, 0.4449, 0.6591], ["O", 0.4218, 0.95, 0.9987], ["La", 0.9224, 0.1202, 0.5887], ["O", 0.1889, 0.0615, 0.9215], ["O", 0.5003, 0.4811, 0.0462], ["Al", 0.8406, 0.3636, 0.8904], ["Al", 0.8411, 0.1587, 0.0665], ["La", 0.555, 0.0387, 0.1227], ["O", 0.7819, 0.2646, 0.9903], ["Al", 0.6642, 0.9849, 0.6962], ["O", 0.4075, 0.8481, 0.4995], ["O", 0.4499, 0.0439, 0.3209], ["La", 0.132, 0.075, 0.1311], ["Al", 0.0227, 0.9064, 0.3804], ["O", 0.764, 0.0876, 0.7346], ["O", 0.645, 0.8978, 0.2274], ["O", 0.0491, 0.8888, 0.0553], ["O", 0.2131, 0.3334, 0.9263], ["O", 0.0754, 0.3748, 0.3832], ["La", 0.6653, 0.3803, 0.1383], ["La", 0.8585, 0.9135, 0.1742], ["O", 0.6407, 0.1358, 0.4578], ["Al", 0.1205, 0.6825, 0.3788], ["O", 0.2408, 0.2047, 0.4309], ["O", 0.3973, 0.5167, 0.7642], ["O", 0.5346, 0.0403, 0.6663], ["O", 0.8628, 0.4471, 0.5026], ["O", 0.8671, 0.2267, 0.416], ["O", 0.2047, 0.2662, 0.1807], ["La", 0.8689, 0.6241, 0.2966], ["La", 0.0788, 0.2089, 0.849], ["Al", 0.6301, 0.7857, 0.8375], ["Al", 0.9249, 0.3585, 0.3815], ["O", 0.8958, 0.4102, 0.2412], ["O", 0.9018, 0.825, 0.3536], ["O", 0.0024, 0.6645, 0.4834], ["La", 0.8665, 0.6533, 0.9178], ["O", 0.271, 0.1375, 0.658], ["La", 0.0938, 0.8894, 0.8379], ["La", 0.3457, 0.7259, 0.6548], ["O", 0.653, 0.3296, 0.3449], ["O", 0.8226, 0.7231, 0.1297], ["O", 0.7323, 0.663, 0.46], ["O", 0.044, 0.9652, 0.5254], ["O", 0.7239, 0.9087, 0.5702], ["O", 0.1501, 0.8235, 0.3406], ["O", 0.2437, 0.3901, 0.6254], ["La", 0.1988, 0.5217, 0.8611], ["Al", 0.8315, 0.984, 0.8438], ["O", 0.0629, 0.2448, 0.6351], ["O", 0.3289, 0.398, 0.342], ["O", 0.2276, 0.6137, 0.4433], ["Al", 0.3927, 0.5768, 0.1152], ["O", 0.6947, 0.6846, 0.7349], ["O", 0.5062, 0.2322, 0.1562], ["La", 0.5762, 0.9415, 0.4383], ["O", 0.2634, 0.5235, 0.0709], ["Al", 0.35, 0.5408, 0.3855], ["La", 0.0659, 0.4139, 0.115], ["O", 0.0102, 0.0149, 0.2833], ["La", 0.3717, 0.3169, 0.0293], ["O", 0.4756, 0.2236, 0.8583], ["O", 0.0774, 0.6096, 0.2462], ["O", 0.7491, 0.4797, 0.9358], ["La", 0.0732, 0.513, 0.5778], ["O", 0.969, 0.0472, 0.7937], ["O", 0.2531, 0.9025, 0.6927], ["Al", 0.3936, 0.8075, 0.9538], ["O", 0.4145, 0.7141, 0.0669], ["La", 0.3702, 0.051, 0.8067], ["O", 0.665, 0.4473, 0.6674], ["O", 0.4257, 0.6015, 0.2652], ["O", 0.651, 0.7145, 0.967], ["O", 0.9897, 0.182, 0.0671], ["O", 0.8902, 0.8373, 0.8184], ["La", 0.6085, 0.7076, 0.1711], ["Al", 0.735, 0.2047, 0.3555], ["La", 0.6325, 0.504, 0.4651], ["Al", 0.2068, 0.3113, 0.3345], ["O", 0.0496, 0.6168, 0.9865], ["Al", 0.2094, 0.2463, 0.5874], ["O", 0.2548, 0.7742, 0.9136], ["O", 0.172, 0.6356, 0.7052], ["O", 0.8076, 0.0246, 0.0007], ["O", 0.679, 0.5479, 0.248], ["La", 0.8403, 0.755, 0.5974], ["Al", 0.3868, 0.4379, 0.6255], ["O", 0.6757, 0.9233, 0.834], ["La", 0.6086, 0.2385, 0.6914], ["O", 0.4267, 0.5435, 0.5186]]}, "run_times": ["r²SCAN and HSE06 on the channel's crystal in our DFT code (8 atoms): 8 s on 16 vCPUs (Intel Xeon).", "melt, quench and vibrations of the glass with PET-MAD, 6 runs (100 atoms): 806 to 864 s each on 4 vCPUs (Intel Xeon).", "r²SCAN relaxation of the glass in our DFT code, 6 runs (100 atoms): 93 to 363 s each on 16 vCPUs (AMD EPYC, Intel Xeon).", "levels of the glass in our DFT code, once with HSE06 and twice with dielectric-dependent PBE0, 6 runs (100 atoms): 216 to 385 s each on 16 vCPUs (AMD EPYC).", "melt and quench of the insulator on the channel with PET-MAD, 10 runs (275 atoms): 606 to 1,588 s each on 16 vCPUs (AMD EPYC, Intel Xeon).", "r²SCAN relaxation of the stack in our DFT code, 10 runs (371 atoms): 227 to 747 s each on 16 vCPUs (AMD EPYC, Intel Xeon)."]}